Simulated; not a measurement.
{"defect": "Sn in place of In", "place": "2.4 Å into the amorphous In₃GaZn₂O₈ from interface 1, amorphous In₃GaZn₂O₈ under amorphous Al₂O₃", "stack": "amorphous Al₂O₃ on amorphous In₃GaZn₂O₈", "series": ["Sn on the In site of amorphous In₃GaZn₂O₈ in a stack of amorphous Al₂O₃ on amorphous In₃GaZn₂O₈, by its depth at interface 1, amorphous In₃GaZn₂O₈ under amorphous Al₂O₃"], "model": "The clean cell has 270 atoms and is 11.0 × 11.0 Å in the plane. It repeats 15 Å of amorphous In₃GaZn₂O₈ and 12 Å of amorphous Al₂O₃, with no vacuum. The periodic stack has 15 Å of amorphous In₃GaZn₂O₈ and 12 Å of amorphous Al₂O₃, with two abrupt interfaces and no hydrogen. Both glasses were melted and quenched together, with walls to keep their cations from mixing, on the learned potential NEP89, and then annealed on the learned potential PET-MAD, while a restraint kept the layers from polarising along the normal. This one was chosen from 8 that r²SCAN relaxed, by their energies, gaps, built-in fields and odd coordinations. It was quenched as InGaZnO₄, and In then replaced half of the Ga, evenly in depth and on the sites with more neighbours. r²SCAN aged it by keeping whichever of 882 local disturbances lowered it, and relaxed its atoms and its period at a fixed area. The glass rearranged on that replacement, with atoms moving by up to 2.1 Å, so a site may have other neighbours than in the InGaZnO₄ stack. It is one model of many possible local structures.", "method": "Plane-wave PAW DFT in our DFT code, with waves that fade out about a cutoff of 510 eV and end at 561, the one k-point (¼, ¼, ¼) and 0.01 eV of Gaussian smearing. The meta-GGA r²SCAN and the screened hybrid HSE06 each relaxed all the atoms, at a fixed lattice. The learned potential PET-MAD, which knows no charge, relaxed 46 starts near this site and proposed 8 forms. Rough neutral single points, and then the relaxed states' orbitals, suggested which charges could be stable with the Fermi level between about -0.1 and 2.5 eV on HSE06's scale below. No charge past ±4 was tried, nor past ±2 in a cell that differs from the clean one only by an O atom or an added H. r²SCAN relaxed the likeliest forms, and some that were built by rule, with the charge +1 or 0. In each charge that it held, it also relaxed any new form among the lowest two that another learned potential found from those forms and 32 or more distortions. That search had two rounds, whose starts and forms are counted together, repeats included. The second had more and other distortions, and handed up to twice as many forms to r²SCAN. HSE06 relaxed the lowest of them and further starts, with the charge +1 or 0. Each charge's lowest state was then solved again, in every functional, with a free spin and a search for lower electronic states. A charge counts only if it stays at the defect. Its periodic images are removed by this study's own solution of Komsa and Pasquarello's model, with a Gaussian charge and a fitted dipole between layers of calculated permittivity, lined up at the far atoms. As a check, HSE06 relaxed each state again in a cell of twice the area, without that search. A layer's band edges are calculated apart, in the same functional on a k-mesh, and lined up by the potential at its inner atoms. They are the bulk material's, and lack a thin layer's confinement, though a monolayer's are those of the lone sheet. A crystal's have r²SCAN's shift from spin–orbit coupling, which nothing else has, and a glass's lie in the tails of its bands. No energy has vibrations or temperature.", "known_errors": "Against 10 measured levels of dangling bonds at Si and SiC under SiO₂, HSE06 was 0.58 eV off on average (28% of the gap). That failed our check, as it did no better between like cases than predicting no change. On Si its +1/0 levels were on average 0.31 eV too low (28%), and its 0/−1 levels 0.13 eV too high (12%). On SiC those of a C adatom over a second-layer C, which may not be the measured centre, were 2.01 eV too high (62%). Against 46 measured levels of main-group defects in bulk crystals, placed in the middle of such stacks' channels, HSE06 gave a value for 43, and was 0.13 eV off on average (7% of the gap). That missed our marks, but beat predicting no change between like cases. Against 24 measured levels of transition metals placed likewise, HSE06 was 0.18 eV off on average (13% of the gap). That passed our check. Against 9 measured levels in insulators, which are less surely assigned, HSE06 gave a value for 7, and was 0.54 eV off on average (8% of the insulator's calculated gap), mostly too low. That missed our marks, but beat predicting no change between like cases. Against 36 measured valence offsets at insulators, HSE06 was 0.73 eV off on average (36% of their size), mostly too low. That missed our marks, but beat predicting no change between like cases. HSE06's isotropic hyperfine couplings were a median of 22% from 9 measured ones. That missed our marks, but beat predicting no change between like cases. A 4×4 k-mesh moved r²SCAN's formation energies of seven defects by up to 0.03 eV (about 1%) in a stack on Si that is 12 Å wide, and a Si vacancy's by 0.18 eV (about 5%) in one of 11 Å. The search for forms had one round unless the method says two, and it can miss a lower one, above all in a glass. After one round, a harder search put some charge over 0.1 eV lower in r²SCAN in 18 of 70 random defects, by 0.55 eV on average (19% of those formation energies) and up to 1.3. After two, a third round did so in 8 of 50 others, by 0.47 eV on average (23% of those formation energies) and up to 1.0. A state with fewer than two unpaired electrons had our DFT code's light search for lower electronic states, and its standard one lowered none of 180 such states. In 139 defects, VASP's r²SCAN levels on the same structures differed by 0.02 eV on average (0.8% of the first layer's HSE06 gap).", "notes": ["None of the other charges that were tried gave HSE06 a deep level in that range. This cell can't show a shallow level.", "In HSE06 the valence band of amorphous Al₂O₃ reaches into the gap of amorphous In₃GaZn₂O₈, to 0.16 eV, so a level or a Fermi level under that lies in that band."], "conventions": "Edges, levels and orbitals count from each functional's own valence edge of amorphous In₃GaZn₂O₈, where that layer comes nearest to the defect. A formation energy has the Fermi level there, and exchanges atoms with grey Sn and tetragonal In. A solid element has its r²SCAN structure, a dense k-mesh, and no spin unless it's Cr, Mn, Fe, Co or Ni. A hybrid's energy for a metal is a doubtful zero, as the program often warned there of an unstable state, and its search lowered Co and Ni by 0.1 to 0.3 eV an atom. Atoms keep their numbers in the clean stack. The near atoms' places count from the defect's centre, with z across the layers. Each is at its periodic image nearest that, so a bond may cross the cell's edge. An IAO charge is an atom's charge in our DFT code's intrinsic atomic orbitals.", "the_site_in_the_clean_stack_in_HSE06": {"atoms": [{"atom": "In3", "bonds_angstrom": ["O 2.025", "O 2.087", "O 2.124", "O 2.145", "O 2.201"], "iao_charge": 1.16}]}, "band_edges_eV": {"HSE06": {"amorphous In₃GaZn₂O₈": {"valence": 0.0, "conduction": 2.26}, "amorphous Al₂O₃": {"valence": 0.16, "conduction": 5.6}}, "HISS": {"amorphous In₃GaZn₂O₈": {"valence": 0.0, "conduction": 3.19}, "amorphous Al₂O₃": {"valence": 0.07, "conduction": 6.58}}, "TASK": {"amorphous In₃GaZn₂O₈": {"valence": 0.0, "conduction": 2.07}, "amorphous Al₂O₃": {"valence": 0.04, "conduction": 6.16}}, "r²SCAN": {"amorphous In₃GaZn₂O₈": {"valence": 0.0, "conduction": 1.18}, "amorphous Al₂O₃": {"valence": 0.15, "conduction": 4.52}}}, "lowest held charges as the Fermi level rises through the gap of amorphous In₃GaZn₂O₈": {"HSE06": ["+1"], "HISS": ["+1"], "TASK": ["+1"], "r²SCAN": ["+1"]}, "charge_states": [{"charge": "+1", "formation_energy_eV": {"HSE06": -2.25, "HISS": -2.67, "r²SCAN": -1.26}, "in_HSE06": {"net_spin_moment_mu_B": 0, "atoms": [{"atom": "Sn271", "bonds_angstrom": {"O268": 1.951, "O138": 1.992, "O103": 2.032, "O266": 2.055, "O74": 2.066}, "iao_charge": 1.71}], "new_bonds_angstrom": {"O74–Sn271": 2.07, "O103–Sn271": 2.03, "O138–Sn271": 1.99, "O266–Sn271": 2.05, "O268–Sn271": 1.95}, "largest_move_of_a_host_atom_angstrom": {"within 5 Å": 0.15, "beyond": 0.04}, "included_correction_for_periodic_images_eV": 0.06, "near_atoms_angstrom": {"Sn271": [0.0, 0.0, 0.0], "O268": [-0.99, -0.05, 1.68], "O138": [1.64, 0.99, 0.55], "O103": [-1.25, -1.12, -1.15], "O266": [1.46, -0.97, -1.07], "O74": [-0.76, 1.9, -0.29], "Zn44": [1.1, 2.83, 0.56], "O132": [-0.06, 0.46, -3.06], "In12": [-2.03, 1.91, 1.38], "In6": [0.36, -2.31, -2.24], "In38": [2.1, 0.59, -2.48], "Zn41": [-2.23, 0.01, -2.45], "In10": [-0.48, 2.56, -2.48], "Zn59": [3.43, -1.12, -0.11], "Al180": [-0.81, 0.09, 3.6], "O104": [1.61, 2.6, -2.08], "In14": [2.67, 0.98, 2.38]}}, "change of HSE06's formation energy in a cell of twice the area, eV": -0.01}], "charges_tried_and_not_held": {"HSE06": {"0": "an electron lay in the stack's own empty states, wholly or in part"}, "r²SCAN": {"0": "an electron lay in the stack's own empty states, wholly or in part"}}, "agreement_of_the_functionals": {"formation_energies_of_one_sign": "1 of 1"}, "run_times": ["r²SCAN relaxation in our DFT code, 7 runs (270 atoms): 64 to 307 s each on 16 vCPUs (AMD EPYC).", "search of the defect's forms with the learned potential PET-MAD, 2 runs (270 atoms): 194 to 374 s each on 16 vCPUs (AMD EPYC).", "r²SCAN single point with a search for lower states in our DFT code, 2 runs (270 atoms): 129 to 189 s each on 16 vCPUs (AMD EPYC).", "r²SCAN rough single points on the proposed forms in our DFT code (270 atoms): 88 s on 16 vCPUs (AMD EPYC).", "relaxations with a learned potential, and not DFT, 2 runs (270 atoms): 8 to 13 s each on one shared H100.", "HSE06 relaxation in our DFT code, 3 runs (270 to 540 atoms): 25 to 37 s each on one H200.", "HSE06 single point with a search for lower states in our DFT code (270 atoms): 598 s on 32 vCPUs (AMD EPYC).", "HSE06 relaxation in our DFT code, 2 runs (270 to 540 atoms): 19 to 46 s each on one H100.", "HSE06 single point with a search for lower states in our DFT code (270 atoms): 39 s on one H100.", "HISS single point with a search for lower states in our DFT code (270 atoms): 50 s on one H200.", "HISS single point with a search for lower states in our DFT code (270 atoms): 909 s on 32 vCPUs (Intel Xeon).", "TASK single point with a search for lower states in our DFT code, 2 runs (270 atoms): 136 to 238 s each on 16 vCPUs (AMD EPYC)."]}